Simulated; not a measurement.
{"formula": "BiPS4", "space_group": "Ibca", "property": "point defect", "of": {"defect": "S on Bi's site", "site": ["Bi", "8e", 0, 0.25, 0.1059]}, "method": {"name": "DD-RSH-CAM supercell at one k-point, with the atoms held where r²SCAN+rVV10 left them after a search in PBEsol, and corrected for its size", "program": "VASP 6.6.1, with our DFT code for the band gap and the permittivities, and pydefect 0.10.1 for the correction"}, "notes": ["VASP then ran DD-RSH-CAM on four of the defect's structures and on the perfect cell, with the atoms held. Those are the states that were stable in r²SCAN or might become so, and the hybrid hasn't tested any other charge. The valence-band top is the perfect cell's highest level, moved by r²SCAN's step from its k-point to the true top, and the gap of 2.5 eV is DD-RSH-CAM's by our DFT code. These values leave out spin–orbit coupling, which narrows the ground state's gap by 0.38 eV. DD-RSH-CAM's share of exact exchange falls from 100% at short range to 13% at long range, which is the inverse of the crystal's electronic permittivity, and is half way between at 0.4 Å.", "Only the nearest neighbours are listed, so longer bonds may be left out.", "The remaining notes are on the crystal's structure and ground state.", "Without spin–orbit coupling, the gap in r²SCAN+rVV10 of a compound of Pb, Bi or Po can be far wider than the real one, as it is in PbTe and Bi₂Te₃.", "With spin–orbit coupling a gap in r²SCAN+rVV10 is usually too narrow, so it needn't be nearer the real one than the gap without."], "caution": "Some of these results are doubtful; see the notes after them.", "structure": {"cell": {"a": 11.058, "b": 10.6, "c": 19.535}, "sites": [["Bi", "8e", 0, 0.25, 0.1059], ["Bi", "8e", 0, 0.25, 0.3624], ["P", "8c", 0.0366, 0, 0.25], ["P", "8d", 0.25, 0.2814, 0], ["S", "16f", 0.0707, 0.0046, 0.6646], ["S", "16f", 0.0958, 0.1108, 0.4964], ["S", "16f", 0.1409, 0.1584, 0.2578], ["S", "16f", 0.2404, 0.1738, 0.0864]], "relaxed_in": "r²SCAN+rVV10", "starting_structure": "a measured one from the Crystallography Open Database"}, "values": {"host_band_gap_eV": 2.52, "stable_charges": [1, -1], "transition_levels": [{"charges": "+1/-1", "above_valence_band_eV": 0.87, "below_conduction_band_eV": 1.65}]}, "ground_state": {"method": "r²SCAN+rVV10", "program": "our DFT code", "energy_above_hull_meV_per_atom": 0, "magnetic_order": "none"}, "notes_on_the_results": {"notes": ["Charges from +1 to −1 were calculated, in a supercell of 48 atoms whose images lie 10.6 Å apart. There, at one mean-value k-point, away from Γ, VASP relaxed twelve defect structures with PBEsol, and then, with r²SCAN+rVV10, the best at each charge that the defect held. A relaxation stops, often at its first step in the second functional, once it is predicted to gain under 4 meV more in the first or 8 meV in the second, and that gain is counted. One that runs out of steps may have up to 50 meV left. The size correction (after Kumagai and Oba) uses a static permittivity taken as 25 to 96 by axis. In our DFT code's perturbation theory with r²SCAN a polar vibration is too near zero in frequency to fix the permittivity, and that vibration is taken as real and very soft. Of two sites it is on the one that is lowest at a charge of +1, by 0.15 eV in PBEsol. Its other charges were started only there, and on another site its levels may differ.", "As the Fermi level rises through the gap, the defect's charge goes from +1 to −1. (+1/−1) lies 0.87 eV above the valence-band top and 1.65 eV below the conduction-band bottom. It takes more than one electron at once (negative U), and there the charge 0 lies 0.27 eV higher.", "Counting from the valence-band top, the study from r²SCAN+rVV10's energies, in HSE06's gap of 2.3 eV, has (+1/−1) at 0.66 eV. That puts (+1/−1) 1.62 eV below HSE06's conduction-band bottom.", "At a charge of +1, it has 5 S at 2.09 to 2.93 Å, where Bi had 6 S at 2.80 to 2.95 Å (of which 1 S is now 3.43 Å away), and lies 0.8 Å off the site. At a charge of −1, it has 2 S at 2.02 to 2.08 Å, where Bi had 6 S at 2.80 to 2.95 Å (of which 4 S are now 3.24 to 3.61 Å away), and lies 0.8 Å off the site, and 2 S atoms have moved 0.8 to 0.9 Å off their sites.", "At a charge of +1, DD-RSH-CAM leaves a force of 0.7 eV/Å, net of any in the perfect cell, on an atom, so that state might gain up to some tenths of an eV by relaxing.", "At a charge of +1 at least one starting structure didn't settle, or rearranged the whole cell, and is left out.", "The remaining notes are on the crystal's structure and ground state.", "An estimate puts this formula's other structure higher. It rests on a stored DFT result in our DFT code's r²SCAN+D4, shifted by a fit to the scale of our DFT code's r²SCAN+rVV10. Only the shift depends on a structure that a learned potential relaxed.", "The ground state's band edges weren't searched for again with spin–orbit coupling, so its gap with that may be too wide."], "on_the_method": {"known_error": "This sort of defect wasn't checked systematically, but donors' levels deeper than 0.1 eV were 0.4 eV from measured ones on average, and anion vacancies' 0.2 eV."}}, "run_times": {"this_property": ["Our DFT code, r²SCAN DFPT permittivity and Born charges with their ground state (48 atoms, 16 k-points, further k-points of its own for the field's response): 2.0 min on 16 vCPUs (AMD EPYC).", "Our DFT code, RPA@r²SCAN dielectric matrix at one q-point with its ground state (48 atoms, 1 k-point, 4,776 empty bands, 100 eV screening cutoff): 20 min on 16 vCPUs (AMD EPYC).", "Our DFT code, DD-RSH-CAM single point (48 atoms, 9 k-points): 4.6 min on 32 vCPUs (AMD EPYC).", "Our DFT code, DD-RSH-CAM's screened stand-in single point with band energies (48 atoms, 9 k-points, bands at 2 k-points): 6.3 min on 32 vCPUs (AMD EPYC).", "Our DFT code, r²SCAN single point (48 atoms, 12 k-points): 49 s on 4 vCPUs (AMD EPYC).", "Our DFT code, r²SCAN single point (48 atoms, 32 k-points): 18 s on 16 vCPUs (AMD EPYC).", "Our DFT code, r²SCAN single point with band energies, 4 runs (48 atoms): from 14 s (12 k-points, bands at 4 k-points) to 41 s (12 k-points, bands at 37 k-points) on 16 vCPUs (AMD EPYC), summing to 89 s.", "Our DFT code, HSE06 single point with band energies (48 atoms, 9 k-points, bands at 2 k-points): 4.8 min on 32 vCPUs (AMD EPYC).", "Our DFT code, r²SCAN DFPT Γ-point phonons, permittivity and Born charges with their ground state (48 atoms, 16 k-points, further k-points of its own for the field's response): 6.0 min on 16 vCPUs (AMD EPYC).", "Our DFT code, r²SCAN DFPT Γ-point phonons with their ground state (48 atoms, 72 k-points): 21 min on 16 vCPUs (AMD EPYC).", "pydefect, finite-size charge corrections, 20 runs: 2 to 4 s each on 4 vCPUs (AMD EPYC), summing to 47 s.", "Its runs, timed or not, include those on the perfect crystal, and the semilocal search for the defect's structures."]}}